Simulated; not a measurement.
{"formula": "BaCaRu2Ge2", "space_group": "P4mm", "property": "Mössbauer parameters", "of": {"nucleus": "99Ru"}, "method": {"name": "r²SCAN", "program": "dft", "known_error": "In our tests its isomer shifts missed 11 measured ones by 0.06 mm/s on average, of a range of 1.9."}, "notes": ["The parameters are for atoms at rest. Velocities are for the γ ray of 89.4 keV. The coupling is eQVzz, for the excited level's tabulated quadrupole moment Q of +231 mb (Stone, IAEA, INDC(NDS)-0833, 2021).", "The isomer shift is against Ru metal, from the density at the nucleus by a straight line that is fitted to the measured shifts of 11 sites. Four of those are complex ions, which we calculated in salts of our own choice. We haven't compared this nucleus's calculated couplings with measured ones."], "values": {"sites": {"Ru": {"isomer_shift_mm_per_s": -0.47, "quadrupole_coupling_mm_per_s": 0.57, "Vzz_1e21_V_per_m2": 7.38, "asymmetry": 0.09, "Vzz_axis": "along c"}}}, "structure": {"cell": {"a": 4.379, "c": 7.388}, "sites": [["Ba", "1a", 0, 0, 0], ["Ca", "1b", 0.5, 0.5, 0.388], ["Ru", "2c", 0.5, 0, 0.6609], ["Ge", "1a", 0, 0, 0.507], ["Ge", "1b", 0.5, 0.5, 0.8218]], "relaxed_in": "r²SCAN", "starting_structure": "a calculated one from the Open Quantum Materials Database"}, "ground_state": {"method": "r²SCAN", "program": "dft", "energy_above_hull_meV_per_atom": 21, "magnetic_order": "none"}, "notes_on_the_results": {"notes": ["By Löwdin's projections, Ru's d orbitals hold 7.55 electrons, and dxy + dx²−y² − (dxz + dyz)/2 − dz² is −0.29, with z along the axis of Vzz. These counts move charge from anions to cations, so they compare only between sites with like neighbours, and to about 0.03 electron. A positive imbalance makes Vzz more positive, but uneven p orbitals, which aren't counted, often outweigh it."]}, "run_times": {"this_property": ["r²SCAN single point with electric field gradients (6 atoms, 2,704 k-points): 21 s on 16 vCPUs (AMD EPYC).", "r²SCAN single point with electric field gradients (6 atoms, 1,440 k-points): 35 s on 4 vCPUs (AMD EPYC).", "r²SCAN single point (6 atoms, 640 k-points): 24 s on 4 vCPUs (AMD EPYC).", "Together these used 9.5 vCPU-minutes."]}}